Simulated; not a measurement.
{"formula": "Ru5InSi4", "space_group": "P4/mmm", "property": "plasma frequency and Fermi velocity", "method": {"name": "r²SCAN", "program": "The DFT code and BoltzTraP2 26.3.1", "known_error": "In our tests on 28 metals, its plasma frequencies missed the measured ones by 13% in the median and were mostly too high, most of all in the magnets Fe and FeSn, at 1.7 and 2.6 times the measured."}, "notes": ["BoltzTraP2 interpolated the bands from 2484 irreducible k-points. The sums over the Fermi surface are at 300 K, without spin–orbit coupling. The plasma frequency is Drude's, unscreened. All electrons are taken to have one mean free path λ, which isn't calculated. Correlations that make electrons heavier are left out."], "values": {"plasma_frequency_eV": 4.97, "rms_fermi_velocity_1e5_m_per_s": 7.89, "resistivity_times_mean_free_path_1e-16_ohm_m2": 16.5, "lowest_plasma_frequency_eV": 3.51, "highest_plasma_frequency_eV": 5.56, "resistivity_times_mean_free_path_along_best_axis_1e-16_ohm_m2": 13.3, "resistivity_times_mean_free_path_along_worst_axis_1e-16_ohm_m2": 31.8}, "structure": {"cell": {"a": 2.927, "c": 15.39}, "sites": [["Ru", "1a", 0, 0, 0], ["Ru", "2g", 0, 0, 0.1867], ["Ru", "2g", 0, 0, 0.3716], ["In", "1d", 0.5, 0.5, 0.5], ["Si", "2h", 0.5, 0.5, 0.0956], ["Si", "2h", 0.5, 0.5, 0.2881]], "relaxed_in": "r²SCAN", "starting_structure": "a calculated one from the Alexandria database"}, "ground_state": {"method": "r²SCAN", "program": "dft", "energy_above_hull_meV_per_atom": 5, "magnetic_order": "none"}, "notes_on_the_results": {"notes": ["The plasma frequency is 5.56 eV in the ab plane and 3.51 along c, with a root mean square of 4.97. On their own k-mesh, these sums have 0.20 states per eV and atom at the Fermi level.", "The resistivity times λ is 13.3 × 10⁻¹⁶ Ω m² in the ab plane and 31.8 along c, with a harmonic mean of 16.5."]}, "run_times": {"this_property": ["r²SCAN single point with band energies (10 atoms, 507 k-points, bands at 70 k-points): 15 s on 4 vCPUs (AMD EPYC).", "r²SCAN single point with band energies, 9 runs (10 atoms, 507 k-points): from 5 s (bands at 156 k-points) to 21 s (bands at 1,242 k-points) on 16 vCPUs, summing to 1.9 min.", "BoltzTraP2, band interpolation and Boltzmann transport, 5 runs (10 atoms, 10 bands): from 9 s (70 irreducible k-points) to 51 s (2,484 irreducible k-points) on 4 vCPUs (Intel Xeon), summing to 1.8 min.", "Together these used 39 vCPU-minutes."]}}